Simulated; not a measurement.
{"formula": "Na2UGeO6", "space_group": "P4_2/m", "property": "electric field gradients and quadrupole couplings", "method": {"name": "r²SCAN", "program": "dft", "known_error": "In our tests on 74 crystals, 83 quadrupole couplings of various elements lay typically 10% from the measured ones, and within 25% four times in five, though small ones can be far off."}, "notes": ["The gradients are for atoms at rest. Vzz is the tensor's principal value of largest size. A coupling is the size of eQVzz/h, for the isotope's tabulated quadrupole moment Q (Stone, IAEA, INDC(NDS)-0833, 2021). A site's number counts its element's sites in the structure's order. The gradients are calculated with harder PAW data than usual, which can change the gradients at elements other than U by about a tenth.", "Spin–orbit coupling is left out, which can move the gradients at and beside U. In our tests it moved some heavy elements' by next to nothing, and Bi's in Bi₂Se₃ by over half.", "The remaining notes are on the crystal's structure and ground state.", "Where empty 5f levels set the gap, that in r²SCAN can be far narrower than a hybrid functional's, and we haven't tested it against measurement.", "With spin–orbit coupling a gap in r²SCAN is usually too narrow, so it needn't be nearer the real one than the gap without."], "structure": {"cell": {"a": 5.394, "c": 9.616}, "sites": [["Na", "2c", 0, 0.5, 0], ["Na", "2e", 0, 0, 0.25], ["U", "2d", 0, 0.5, 0.5], ["Ge", "2f", 0.5, 0.5, 0.25], ["O", "4j", 0.2002, 0.1595, 0], ["O", "8k", 0.2698, 0.341, 0.345]], "relaxed_in": "r²SCAN", "starting_structure": "a calculated one from the Open Quantum Materials Database"}, "values": {"sites": {"Na1": {"Vzz_1e21_V_per_m2": -2.75, "asymmetry": 0.41, "isotope": "23Na", "quadrupole_coupling_size_MHz": 6.91, "highest_NQR_line_MHz": 3.55}, "Na2": {"Vzz_1e21_V_per_m2": 0.51, "asymmetry": 0.0, "isotope": "23Na", "quadrupole_coupling_size_MHz": 1.27, "highest_NQR_line_MHz": 0.637}, "U": {"Vzz_1e21_V_per_m2": 88.4, "asymmetry": 0.62, "Vzz_axis": "at right angles to c (towards a neighbouring O)"}, "Ge": {"Vzz_1e21_V_per_m2": 3.76, "asymmetry": 0.0, "isotope": "73Ge", "quadrupole_coupling_size_MHz": 17.8, "highest_NQR_line_MHz": 2.97}, "O1": {"Vzz_1e21_V_per_m2": -1.37, "asymmetry": 0.55, "isotope": "17O", "quadrupole_coupling_size_MHz": 0.85, "highest_NQR_line_MHz": 0.242}, "O2": {"Vzz_1e21_V_per_m2": 7.99, "asymmetry": 0.04, "isotope": "17O", "quadrupole_coupling_size_MHz": 4.95, "highest_NQR_line_MHz": 1.48}}}, "ground_state": {"method": "r²SCAN", "program": "dft", "energy_above_hull_meV_per_atom": 0, "magnetic_order": "none"}, "run_times": {"this_property": ["r²SCAN single point with electric field gradients (20 atoms, 128 k-points, 800 eV cutoff): 96 s on 4 vCPUs (Intel Xeon)."]}}